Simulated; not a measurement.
{"series": "Capture at the levels of B_Ga–Ga_As in zinc-blende GaAs", "what_changes": "the charge", "about": "These values are gathered from the members' own records, and the series may have further members that aren't given here. A pair of members is compared in the methods that have both. The methods disagree on it if two put it in opposite orders, each by more than any stated margin, and it's otherwise too close to tell if one is within that margin. Signs are counted likewise. A percentage is null where the mean size is within the margin. Agreement between methods doesn't show that they're right.", "quantities": [{"quantity": "the level above the valence band, in eV", "methods_and_checks": ["DFT, in supercells of 120 to 224 sites, with the screened hybrid HSE06, r²SCAN with 1/ε∞ of exact exchange (DD-r²SCAN), the middle-range hybrid HISS and plain r²SCAN. Each has its own band edges and its own curves, along the line between the two charges' minima. A small v is a vacancy. HSE06's levels passed their lab check, missing 55 measured ones, mostly in Si, Ge and GaN, by 0.13 eV on average (10% of the gap), while HISS's and r²SCAN's failed it. HSE06's differences within a host missed by 0.14 eV, nearly their own mean size, its only three in oxides were about 0.4 eV too shallow, and no gate oxide or silicon nitride was checked."], "members": [{"member": "(+1/0)", "note": "Its own record has further notes.", "HSE06": 0.23, "DD-r²SCAN": 0.23}, {"member": "(0/-1)", "note": "Its own record has further notes.", "HSE06": 0.56, "DD-r²SCAN": 0.48, "HISS": 0.74}, {"member": "(-1/-2)", "note": "Its own record has further notes. The search for starts, in HSE06 or r²SCAN, met a state well under its own lowest B_Ga–Ga_As(-2), at this charge or another, in which the host had rearranged further or another defect had formed. That state wasn't taken as a start.", "HSE06": 0.8, "DD-r²SCAN": 0.8, "HISS": 0.95, "r²SCAN": 0.61}]}, {"quantity": "the mean of the two charges' relaxation energies, in eV", "methods_and_checks": ["DFT, in supercells of 120 to 224 sites, with the screened hybrid HSE06, r²SCAN with 1/ε∞ of exact exchange (DD-r²SCAN), the middle-range hybrid HISS and plain r²SCAN. Each has its own band edges and its own curves, along the line between the two charges' minima. A small v is a vacancy. These missed their lab check: 20 in HSE06, mostly in GaN, were too large by 0.17 eV on average (53% of their mean), as an offset and not a factor, though changes within a host were good to 28%."], "members": [{"member": "(+1/0)", "note": "Its own record has further notes. DD-r²SCAN's rests on an extended curve."}, {"member": "(0/-1)", "note": "Its own record has further notes."}, {"member": "(-1/-2)", "note": "Its own record has further notes."}]}, {"quantity": "the classical barrier to capturing an electron, in eV, where the level is in the gap and the curves give one under 2.5", "methods_and_checks": ["DFT, in supercells of 120 to 224 sites, with the screened hybrid HSE06, r²SCAN with 1/ε∞ of exact exchange (DD-r²SCAN), the middle-range hybrid HISS and plain r²SCAN. Each has its own band edges and its own curves, along the line between the two charges' minima. A small v is a vacancy. These missed their lab check: half of 16 in HSE06 were 0.12 to 2.3 eV where the measured activation energy is under 0.09, so a high one doesn't show that the real capture is slow."], "members": [{"member": "(+1/0)", "note": "Its own record has further notes. HSE06's, DD-r²SCAN's and HISS's rest on an extended curve."}, {"member": "(0/-1)", "note": "Its own record has further notes. HSE06's, DD-r²SCAN's and HISS's rest on an extended curve.", "HSE06": 0.03, "DD-r²SCAN": 0.05, "HISS": 0.04}, {"member": "(-1/-2)", "note": "Its own record has further notes.", "HSE06": 0.09, "r²SCAN": 0.03}]}, {"quantity": "the classical barrier to capturing a hole, in eV, where the level is in the gap and the curves give one under 2.5", "methods_and_checks": ["DFT, in supercells of 120 to 224 sites, with the screened hybrid HSE06, r²SCAN with 1/ε∞ of exact exchange (DD-r²SCAN), the middle-range hybrid HISS and plain r²SCAN. Each has its own band edges and its own curves, along the line between the two charges' minima. A small v is a vacancy. These missed their lab check: half of 16 in HSE06 were 0.12 to 2.3 eV where the measured activation energy is under 0.09, so a high one doesn't show that the real capture is slow."], "members": [{"member": "(+1/0)", "note": "Its own record has further notes. HSE06's, DD-r²SCAN's and HISS's rest on an extended curve.", "HSE06": 0.0, "DD-r²SCAN": 0.01, "HISS": 0.02}, {"member": "(0/-1)", "note": "Its own record has further notes. HSE06's is 0.2 to 0.3, by where the extension begins. r²SCAN's rests on an extended curve."}, {"member": "(-1/-2)", "note": "Its own record has further notes. HSE06's, DD-r²SCAN's, HISS's and r²SCAN's rest on an extended curve."}]}]}